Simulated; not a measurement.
{"formula": "Cs2CdBrCl3", "space_group": "Immm", "property": "band gap", "method": {"name": "HSE06, without phonons or spin–orbit coupling, but for the values that name the coupling", "program": "dft"}, "notes": ["Coordinates of k are in the reciprocal axes of the conventional cell."], "values": {"band_gap_eV": 4.05, "gap_type": "indirect", "valence_top_at": "zone-boundary point k = (0.5, 0.5, 0)", "conduction_bottom_at": "Γ", "least_direct_gap_eV": 4.74, "least_direct_gap_at": "Γ", "band_gap_with_spin_orbit_eV": 4.02}, "structure": {"cell": {"a": 5.261, "b": 5.433, "c": 16.946}, "sites": [["Cs", "4i", 0, 0, 0.3556], ["Cd", "2a", 0, 0, 0], ["Br", "2d", 0.5, 0, 0.5], ["Cl", "2b", 0, 0.5, 0.5], ["Cl", "4i", 0, 0, 0.1542]], "relaxed_in": "r²SCAN+rVV10", "starting_structure": "a calculated one from the Alexandria database"}, "ground_state": {"method": "r²SCAN+rVV10", "program": "dft", "energy_above_hull_meV_per_atom": 28, "band_gap_eV": 3.41, "magnetic_order": "none"}, "notes_on_the_results": {"notes": ["The gap with spin–orbit coupling is HSE06's, less the 0.03 eV that the coupling takes from the gap in r²SCAN on this structure."], "on_the_method": {"known_error": "In our tests on ten ionic halides to which it gave 4 to 6 eV, HSE06 was 1.1 to 2.6 eV narrower than the measured band gap."}}, "run_times": {"this_property": ["HSE06 single point with band energies (7 atoms, 32 k-points, bands at 3 k-points): 15 s on 16 vCPUs (Intel Xeon).", "r²SCAN single point, 2 runs (7 atoms): 8 s (36 k-points) and 13 s (147 k-points) on 4 vCPUs (Intel Xeon).", "r²SCAN single point with band energies, 2 runs (7 atoms, 36 k-points): 8 s (bands at 9 k-points) and 15 s (bands at 63 k-points) on 4 vCPUs.", "r²SCAN+SOC single point with band energies (7 atoms, 36 k-points, with a search for the band edges over many further k-points): 9 s on 16 vCPUs (Intel Xeon).", "Together these used 9.3 vCPU-minutes.", "Of these, the runs added for a study of the band edges with spin–orbit coupling (methods run: r²SCAN, r²SCAN+SOC) used 5.3 vCPU-minutes.", "A calculation may also rest on runs that weren't added for it."]}}